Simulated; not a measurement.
{"what": "Modifying a surface, as before an etch: added H, on bare TiN(100)", "coverage": "6 H atoms in the cell, which is 8.4 per nm², or 3/4 for each (1×1) cell of the unreconstructed face", "series": "The coverage changes, through 1, 2, 4, 6, 8, 12 and 16 in the cell.", "method": "Plane-wave PAW DFT in our DFT code, with a smooth cutoff centred on 570 eV, a shifted 4×4 mesh, a dipole correction, and Gaussian smearing of 0.2 eV, extrapolated to zero. Slabs and gases were relaxed in r²SCAN+rVV10. RPBE and rev-vdW-DF2 are single points on the r²SCAN+rVV10 structures and lattice, and of those only rev-vdW-DF2 has dispersion. The cell keeps the untreated lattice, so a modified layer can be strained. Energies have no zero-point, thermal or spin–orbit terms, and none is a barrier. Each slab's energy had a search for lower electronic states, spin-polarised ones included. Each gas is the lowest of a few shapes, in each functional's own lowest spin, which needn't be the measured ground state.", "starting_surface": "Ti₃₂N₃₂, over 71.4 Å². The slab was cut from the bulk crystal, with 4 atomic layers. The lowest 2 are held at the bulk's places.", "search": "Basin hopping with short anneals, on the learned potentials PET-MAD-XS and PET-MAD-S (1.6), which have no spin, tried 6,311 structures, with the added atoms on the surface, in its bonds and beneath it. From the lowest, 200 more were tried on another learned potential. The lowest structures on like materials and with other added elements were also tried here, first on a learned potential. The surface's own atoms could move, but none was added or lost. A structure didn't count if a molecule had come off (but for a hydride that hydrogen bonds hold), if two like added atoms had bonded, if one lay among the held atoms, or if it stood over 6 Å above the starting top. DFT calculated 20 of them and relaxed 4, with PET-MAD-S choosing the optimiser's steps. DFT ranked them without spin, apart from the few that had a search for lower states. The lowest in this cell needn't be the real surface's form, nor one that it can reach.", "known_errors": "This surface's values haven't been checked against measurements. On elemental metals, r²SCAN+rVV10 overbound 14 measured adatoms by a mean 12% of their bonds (0.41 eV), and RPBE erred by 5%. Against nine measured enthalpies of reactions among main-group gases, the bare electronic energies were off by a mean 2% (0.16 eV) in r²SCAN+rVV10, 8% in RPBE, 5% in rev-vdW-DF2 and 2% in HSE06. Against four of tungsten's fluorides, which also lack spin–orbit coupling, r²SCAN+rVV10 overbound by a mean 7% (0.9 eV). Removal energies haven't been checked against measurements, and aren't etch rates. They can jump by several eV between coverages, with how well the hole heals. Of about 1,600 whose remaining atoms another calculation also reached, a fifth were over 10% lower with the rest in its lowest known form. RPBE's removal energies can be far below the others'. In one test each on Si, TiN and HfO₂, relaxing the slabs in RPBE at its own volume raised them by 1, 5 and 19% (up to 0.65 eV), which closed under a fifth of that difference. A second search, twice as hard and from another seed, ended over 0.05 eV a cell above or below the first in 3 of 78 plain overlayers, and in 33 of 76 rebuilt layers. Those 33 differed by a median 3% of the mean reaction energy (0.04 eV), and four by over 10%. On the same structures and one k-point, VASP differed from our DFT code by a mean 0.7% in both 173 reaction energies (0.01 eV) and 100 removal energies (0.03 eV). Lower structures can still have been missed. A rebuilt layer's shift of levels depends on the structure that its search ended in, which all the methods share. In 76 such layers a second search moved it by a mean 22% (0.24 eV) in r²SCAN+rVV10, and by up to 2 eV, with a change of sign. It moved 78 plain overlayers' shifts by a mean 4%, and seven of those by 0.05 to 0.5 eV. We relaxed six structures on this face again in r²SCAN+rVV10, on a slab with two more free layers. That raised their mean reaction energies by 1 to 5% (0.05 to 0.13 eV), and moved their changes of the work function by at most 4%.", "lowest_structure_in_r²SCAN+rVV10": "Back bonds broken in the cell: 4. Added atoms that lie beneath a neighbour, other than H on N, O or a halogen: 0. Formed, and still on the surface: 1 NH₃ (1 bonded to an atom of the surface).", "reaction_energies_eV (negative is downhill)": [{"reaction": "1/2 H₂(g) → H(surface)", "mean_from_the_starting_surface": {"r²SCAN+rVV10": 0.02, "RPBE": 0.12, "rev-vdW-DF2": 0.06}, "methods_on_its_sign": "too near zero to tell", "mean_from_4_to_6_in_the_cell": {"r²SCAN+rVV10": -0.18, "RPBE": -0.09, "rev-vdW-DF2": -0.14}}, {"reaction": "H(g) → H(surface)", "mean_from_the_starting_surface": {"r²SCAN+rVV10": -2.31, "RPBE": -2.17, "rev-vdW-DF2": -2.37}, "methods_on_its_sign": "they agree"}], "taking_off_an_atom": {"about": "The energy to take one atom of the surface into the gas, alone or with ligands from within 5 Å. PET-MAD-S ranked up to 12 unlike atoms that have enough within that reach, mostly with only their own and the nearest others, and DFT relaxed what the easiest of those left behind. That had no further search, so each value is an upper bound on its reaction's energy in this cell. A lone atom was taken from a modified site. Bonds and moves are net changes, since a like atom can drop into the hole. Only these products were tried.", "from_this_surface": [{"leaves_as": "TiH(g)", "its_unpaired_electrons_in_r²SCAN+rVV10": 3, "energy_eV": {"r²SCAN+rVV10": 7.5, "RPBE": 6.7, "rev-vdW-DF2": 7.88}, "methods_on_the_sign": "they agree", "bonds_cut": {"Ti–N": 4, "Ti–H": 1}, "its_ligands": "It had 1 of its 1 ligand already.", "atoms_tried": 5, "largest_move_of_the_rest_Å": 0.39}, {"leaves_as": "NH₃(g)", "its_unpaired_electrons_in_r²SCAN+rVV10": 0, "energy_eV": {"r²SCAN+rVV10": 1.49, "RPBE": 0.87, "rev-vdW-DF2": 1.38}, "methods_on_the_sign": "they agree", "bonds_cut": {"Ti–N": 1}, "its_ligands": "It had 3 of its 3 ligands already.", "atoms_tried": 5, "largest_move_of_the_rest_Å": 0.45}], "from_the_starting_surface": [{"leaves_as": "Ti(g)", "its_unpaired_electrons_in_r²SCAN+rVV10": 4, "energy_eV": {"r²SCAN+rVV10": 8.52, "RPBE": 8.07, "rev-vdW-DF2": 9.17}, "methods_on_the_sign": "they agree", "bonds_cut": {"Ti–N": 5}, "atoms_tried": 1, "largest_move_of_the_rest_Å": 0.13}]}, "the_modified_layer": {"about": "All in r²SCAN+rVV10, as means over each group. For the surface's own atoms, two numbers are the values before and after the modification. Bonds are judged by distance. A back bond joins two of the starting surface's atoms, other than H and terminal groups, and counts as broken once it's 25% longer or another atom has gone into it. ICOHP (more negative for a stronger covalent bond, and not a bond energy) and the bond order ICOBI come from our DFT code's own, still provisional projection, and compare only between bonds of the same elements. Bader's charges are left out where their basins are in doubt. Löwdin's depend on the projection, and show only trends.", "added_atoms": [{"atoms": "3 H, bonded to 1 N", "height_over_those_Å": 0.33, "Bader_charge_e": 0.41, "Löwdin_charge_e": 0.33, "H–N": {"length_Å": 1.023, "ICOHP_eV": -8.83, "ICOBI": 0.83}}, {"atoms": "2 H, bonded to 1 Ti", "height_over_those_Å": 1.74, "Bader_charge_e": -0.56, "Löwdin_charge_e": -0.37, "H–Ti": {"length_Å": 1.79, "ICOHP_eV": -3.14, "ICOBI": 0.63}}, {"atoms": "1 H, bonded to 5 Ti", "height_over_those_Å": 0.32, "Bader_charge_e": -0.72, "Löwdin_charge_e": -0.34, "H–Ti": {"length_Å": 2.226, "range_Å": [2.06, 2.33], "ICOHP_eV": -0.99, "ICOBI": 0.15}}], "lowest_and_highest_added_atom_over_the_starting_top_Å": [-0.17, 2.78], "mean_distance_to_the_nearest_like_added_atom_Å": {"H": 1.86}, "the_surface's_atoms": [{"atoms": "1 lifted N, bonded to 3 H of the added atoms", "rise_Å": 2.13, "Bader_charge_e": [-1.78, -1.21], "change_of_Löwdin_charge_e": 0.19, "back_bonds_an_atom": {"before": 5.0, "kept": 1.0, "broken": 4.0}, "kept_back_bonds": {"to": "Ti", "length_Å": [2.115, 2.208], "ICOHP_eV": [-3.41, -2.82], "ICOBI": [0.553, 0.398]}}, {"atoms": "3 Ti, bonded to 1 H of the added atoms", "rise_Å": 0.02, "Bader_charge_e": [1.82, 1.78], "change_of_Löwdin_charge_e": -0.04, "back_bonds_an_atom": {"before": 5.3, "kept": 4.7, "broken": 0.7}, "kept_back_bonds": {"to": "N", "length_Å": [2.097, 2.082], "ICOHP_eV": [-3.38, -3.54], "ICOBI": [0.525, 0.548]}}, {"atoms": "2 Ti, bonded to 2 H of the added atoms", "rise_Å": 0.16, "Bader_charge_e": [1.84, 1.83], "change_of_Löwdin_charge_e": -0.07, "back_bonds_an_atom": {"before": 5.0, "kept": 4.0, "broken": 1.0}, "kept_back_bonds": {"to": "N", "length_Å": [2.086, 2.084], "ICOHP_eV": [-3.55, -3.57], "ICOBI": [0.584, 0.571]}}], "broken_back_bonds_in_the_cell": 4}, "levels_eV": {"work_function_before_and_after": {"r²SCAN+rVV10": [2.8, 3.37], "RPBE": [2.63, 3.26], "rev-vdW-DF2": [3.19, 3.67]}, "its_change": {"r²SCAN+rVV10": 0.56, "RPBE": 0.62, "rev-vdW-DF2": 0.48}}, "other_structures": {"others_that_r²SCAN+rVV10_relaxed_to_within_0.01_to_0.2_eV_a_cell": 0, "some_with_other_sites_or_bonds (which needn't be the next lowest)": [{"r²SCAN+rVV10_energy_above_this_one_eV_a_cell": 1.72, "added_atoms": "3 H bonded to 1 Ti; 2 H bonded to 1 N; 1 H bonded to 1 N and 1 Ti. Broken bonds of the surface's own: 0."}]}, "structure": {"about": "Relaxed in r²SCAN+rVV10, in Cartesian Å, and without its 32 deepest atoms.", "cell": [[8.449, 0.0, 0.0], [0.0, 8.449, 0.0], [0.0, 0.0, 26.0]], "added": ["H 4.20 7.90 11.16", "H 5.05 0.81 10.70", "H 3.41 0.84 10.68", "H 6.08 2.15 10.13", "H 2.38 2.15 10.13", "H 4.22 2.15 8.22"], "others": ["N 4.22 0.23 10.52", "N 4.22 6.32 8.41", "N 0.00 2.12 8.40", "N 0.00 6.34 8.39", "Ti 6.49 2.13 8.38", "Ti 1.96 2.13 8.38", "N 2.13 4.23 8.35", "N 6.32 4.23 8.35", "N 6.33 0.00 8.35", "N 2.12 0.00 8.35", "Ti 4.22 8.28 8.35", "Ti 4.22 4.36 8.23", "Ti 0.00 4.26 8.23", "Ti 8.45 8.41 8.23", "Ti 6.37 6.33 8.22", "Ti 2.08 6.33 8.22", "N 4.22 0.00 6.26", "N 2.12 2.11 6.25", "N 6.33 2.11 6.25", "N 4.22 4.22 6.24", "N 0.00 8.45 6.24", "N 0.00 4.23 6.24", "N 6.34 6.34 6.23", "N 2.11 6.34 6.23", "Ti 6.30 0.05 6.23", "Ti 2.14 0.05 6.23", "Ti 4.22 6.35 6.22", "Ti 6.33 4.18 6.22", "Ti 2.12 4.18 6.22", "Ti 8.45 2.11 6.20", "Ti 0.00 6.34 6.19", "Ti 4.22 2.10 6.15"]}, "run_times": ["r²SCAN+rVV10 relaxation of the starting surface in our DFT code, with other functionals' single points (64 atoms): 906 s on 16 vCPUs (AMD EPYC).", "r²SCAN+rVV10 relaxations of a gas in our DFT code, with other functionals' single points, 5 runs (1 to 4 atoms): 29 to 7,010 s each on 8 vCPUs (AMD EPYC, Intel Xeon).", "relaxations with the treatment undone, on the learned potential PET-MAD-S (1.6): 21 s on 32 vCPUs (Intel Xeon 6975P-C).", "r²SCAN+rVV10 relaxations of the surfaces that products leave behind, in our DFT code, with other functionals' single points, 2 runs (63 to 66 atoms): 399 to 2,966 s each on 32 vCPUs (AMD EPYC, AMD EPYC 9755).", "basin hopping on the learned potentials PET-MAD-XS and PET-MAD-S (1.6), 2 runs (70 atoms): 816 to 951 s each on 16 vCPUs (AMD EPYC).", "random changes to structures, with no calculation: 6 s on 4 vCPUs (AMD EPYC).", "relaxations with a learned potential, and not DFT, 3 runs (70 atoms): 1 to 32 s each on one shared H100.", "r²SCAN+rVV10 relaxations of a coverage's candidates in our DFT code, with other functionals' single points (70 atoms): 3,565 s on 32 vCPUs (AMD EPYC 9755).", "a look for atoms to remove, on the learned potential PET-MAD-S (1.6): 39 s on 32 vCPUs (AMD EPYC 9755)."]}